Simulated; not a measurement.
{"formula": "Li2Pb3US6", "space_group": "C2/m", "property": "relaxed structure and formation energy", "method": {"name": "r²SCAN", "program": "dft", "known_error": "On compounds of Pa to Cm in our tests, with or without rVV10, it missed over 50 measured formation enthalpies by 0.07 to 0.08 eV per atom and 147 volumes by 2.2% on average. Its competing phases and elements may have used any of our builds. Put on one zero, their energies agreed within 0.13 meV per atom in nine of ten, but about one magnetic run in fifty ended in another state."}, "notes": ["A learned potential took the relaxation's first steps, and DFT finished it. No distortion of lower symmetry was looked for, except any that an order of spins or orbitals brings, so the crystal may be unstable against one.", "The values with spin–orbit coupling rest on a further run, with no atom moved and the spins started along c. All the others leave it out. With Pa to Cm we haven't tested the coupling's effect on the formation energy against measurement, and it can differ much between functionals and between programs.", "The hull is built from a list of measured and predicted phases of these elements, in the same method. Most of those were relaxed by a learned potential and then loosely by DFT, which in a few left the potential's cell as it was.", "In our tests the cohesive energies of Th to Cm missed by up to 1 eV per atom.", "Without spin–orbit coupling, which lowers free atoms of Tl, Pb, Bi and Po, the cohesive energy is too high.", "A label such as Pb1 counts that element's sites, in the structure's order.", "The formation energy is relative to bcc Li, fcc Pb, α-U and orthorhombic S₈.", "Our list of phases has no other structure of this formula, so none was compared.", "A partly filled 5f shell has several states in r²SCAN, and a calculation can end in one that is up to 0.1 eV per atom above the lowest, with another gap and another ranking of the magnetic orders.", "The moments on uranium are the spins alone, without the orbital moment, which opposes the spin and is usually as large or larger. The real moments on uranium, and their order, may be quite different, or they may vanish.", "Uranium has no stable isotope, so this crystal is radioactive.", "Its gap is called direct or indirect in the zone of the magnetic cell, which is twice as large as the crystal's primitive cell and folds its bands. r²SCAN puts the filled 5f levels of uranium too high and the empty ones too low, so the real gap may be much wider than r²SCAN's.", "With spin–orbit coupling a gap in r²SCAN is usually too narrow, so it needn't be nearer the real one than the gap without.", "r²SCAN can choose the wrong magnetic order, or give one to a crystal that really has none."], "caution": "Some of these results are doubtful; see the notes after them.", "structure": {"cell": {"a": 6.949, "b": 12.107, "c": 7.152, "beta": 107.91}, "sites": [["Li", "4g", 0, 0.1816, 0], ["Pb", "2c", 0, 0, 0.5], ["Pb", "4h", 0, 0.3331, 0.5], ["U", "2b", 0, 0.5, 0], ["S", "4i", 0.264, 0, 0.2453], ["S", "8j", 0.2378, 0.3404, 0.2189]], "relaxed_in": "r²SCAN", "before_relaxation": {"source": "a calculated one from the Alexandria database", "space_group": "C2/m", "cell": {"a": 6.955, "b": 12.124, "c": 7.144, "beta": 107.95}, "sites": [["Li", "4g", 0, 0.181, 0], ["Pb", "2c", 0, 0, 0.5], ["Pb", "4h", 0, 0.3327, 0.5], ["U", "2b", 0, 0.5, 0], ["S", "4i", 0.2629, 0, 0.2412], ["S", "8j", 0.2369, 0.3403, 0.2159]]}}, "values": {"formation_energy_eV_per_atom": -1.153, "energy_above_hull_meV_per_atom": 27, "cohesive_energy_eV_per_atom": 4.05, "band_gap_eV": 0.94, "gap_is_direct": false, "least_direct_gap_eV": 0.98, "density_g_per_cm3": 6.18, "volume_Å3_per_atom": 23.86, "magnetic_order": "antiferromagnetic", "kind_of_order_is_decided_in_this_method": false, "net_moment_μB_per_formula_unit": 0.0, "formation_energy_with_spin_orbit_eV_per_atom": -1.09, "band_gap_with_spin_orbit_eV": 0.74, "dimensions_of_bonding": 3, "is_polar": false, "nearest_neighbours_Å": {"Li–S": 2.7, "U–S": 2.71, "Pb–S": 2.87}, "neighbours": {"Li": "6 S (2 at 2.70, 2 at 2.76 and 2 at 3.05 Å) [LiS₆ octahedron, uneven bonds, angles 83 to 98°]", "Pb1": "6 S (2 at 2.96 and 4 at 2.97 Å) [PbS₆ octahedron, angles 81 to 99°]", "Pb2": "6 S (2 at 2.87, 2 at 2.97 and 2 at 3.09 Å) [PbS₆ octahedron, angles 83 to 97°]", "U": "6 S (4 at 2.71 and 2 at 2.75 Å) [US₆ octahedron]", "S1": "1 U at 2.75 Å, 3 Pb (2 at 2.87 and 1 at 2.96 Å) and 2 Li at 3.05 Å", "S2": "2 Li at 2.70 and 2.76 Å, 1 U at 2.71 Å and 3 Pb (2 at 2.97 and 1 at 3.09 Å)"}, "shortest_distances_of_other_pairs_Å": {"Li–Li": 3.85, "Li–U": 3.85}, "lowest_mixture_of_other_formulas": [{"formula": "PbS", "space_group": "Fm-3m", "share_of_atoms": 0.5, "formation_energy_eV_per_atom": -0.666, "structure_is_from": "the Materials Project"}, {"formula": "Li2US3", "space_group": "C2/m", "share_of_atoms": 0.5, "formation_energy_eV_per_atom": -1.695, "structure_is_from": "the Materials Project"}], "energy_above_that_mixture_meV_per_atom": 27}, "notes_on_the_results": {"notes": ["The lowest orders that were compared lie within 1 meV per magnetic atom of each other, so in this method the crystal would order only below about 10 K, if at all, unless other pairs of spins couple more strongly.", "Through its 6 S, Li shares edges with 3 Li, 6 Pb and 3 U, and corners with 6 Pb. Through its 6 S, each Pb shares edges with 4 Li, 6 Pb and 2 U, and corners with 4 Li and 2 U. Through its 6 S, U shares edges with 6 Li and 6 Pb, and corners with 6 Pb.", "The magnetic order is undecided, since the lowest states are too close to rank with confidence.", "The gap depends on the order: in r²SCAN and on the same k-points, another state, with a net moment of 2.0 μB per formula unit, has a gap that is 0.23 eV narrower.", "Spin–orbit coupling changes the gap by at most a third, and on average narrows the direct gaps by under a third of the least one, so the bands are taken not to be inverted by it."]}, "run_times": {"relaxation_and_ground_state": ["The learned potential PET-OMat, first guess at the structure, which DFT may not use (12 atoms): 11 s on 4 vCPUs (AMD EPYC).", "r²SCAN single point, 5 runs (12 atoms): from 11 s (36 k-points, light settings) to 26 s (48 k-points, spin-polarised, light settings) on 4 vCPUs (Intel Xeon), summing to 1.7 min.", "r²SCAN single point, 9 runs (spin-polarised): from 9 s (24 atoms, 18 k-points, light settings) to 42 s (12 atoms, 192 k-points) on 16 vCPUs, summing to 2.5 min.", "r²SCAN relaxation (12 atoms, 80 k-points, spin-polarised, 7 steps): 2.3 min on 16 vCPUs (Intel Xeon).", "r²SCAN single point with band energies, 4 runs (24 atoms, spin-polarised): from 21 s (24 k-points, bands at 10 k-points) to 93 s (80 k-points, bands at 42 k-points) on 16 vCPUs (Intel Xeon), summing to 3.8 min.", "r²SCAN+SOC single point with band energies, 2 runs (24 atoms, 24 k-points): 2.3 min (bands at 10 k-points) and 2.5 min (with a search for the band edges over many further k-points) on 16 vCPUs (Intel Xeon).", "Together these used 3.7 vCPU-hours."]}}